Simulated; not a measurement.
{"formula": "V2CoIrSi2", "space_group": "Pm", "property": "band gap", "method": {"name": "HSE06, without phonons or spin–orbit coupling, but for the values that name the coupling", "program": "dft", "known_error": "In our tests on eight compounds of Cr, Fe, Co or Ni without moments, HSE06's gap was always wider than the measured one, by 0.5 to 2.3 eV, about as much as it lay above plain r²SCAN's."}, "notes": ["In our tests on eight semiconductors of Ru or Ir, HSE06's gaps were 0.3 eV wider than measured on average, and r²SCAN's were the nearer in six.", "The change that spin–orbit coupling makes to the gap is from HSE06 made self-consistent with it.", "Coordinates of k are in the reciprocal axes of the conventional cell.", "The remaining notes are on the crystal's structure and ground state.", "r²SCAN puts the magnetic metals Cr, Fe and Co too low in energy beside many of their compounds, so one that has been made can seem unstable, most of all where that element is among its competing phases."], "structure": {"cell": {"a": 6.819, "b": 3.918, "c": 13.028, "beta": 99.68}, "sites": [["V", "1a", 0, 0, 0], ["V", "1a", 0.237, 0, 0.749], ["V", "1a", 0.4857, 0, 0.5031], ["V", "1a", 0.7448, 0, 0.2402], ["V", "1b", 0.0113, 0.5, 0.5061], ["V", "1b", 0.2445, 0.5, 0.2396], ["V", "1b", 0.5037, 0.5, 0.0068], ["V", "1b", 0.7666, 0.5, 0.7592], ["Co", "1a", 0.1857, 0, 0.5662], ["Co", "1a", 0.6882, 0, 0.0617], ["Co", "1a", 0.9418, 0, 0.8177], ["Co", "1b", 0.1859, 0.5, 0.06], ["Ir", "1a", 0.4328, 0, 0.3093], ["Ir", "1b", 0.4384, 0.5, 0.8161], ["Ir", "1b", 0.688, 0.5, 0.5677], ["Ir", "1b", 0.936, 0.5, 0.3109], ["Si", "1a", 0.1239, 0, 0.3822], ["Si", "1a", 0.3704, 0, 0.1169], ["Si", "1a", 0.6366, 0, 0.8806], ["Si", "1a", 0.8835, 0, 0.632], ["Si", "1b", 0.1209, 0.5, 0.8795], ["Si", "1b", 0.3656, 0.5, 0.6264], ["Si", "1b", 0.624, 0.5, 0.3777], ["Si", "1b", 0.8737, 0.5, 0.1176]], "relaxed_in": "r²SCAN", "starting_structure": "a calculated one from the Open Quantum Materials Database"}, "values": {"band_gap_eV": 1.13, "gap_type": "indirect", "valence_top_at": "zone-boundary point k = (0, 0.5, 0)", "conduction_bottom_at": "Γ", "least_direct_gap_eV": 1.22, "least_direct_gap_at": "Γ", "band_gap_with_spin_orbit_eV": 1.12, "least_direct_gap_with_spin_orbit_eV": 1.16}, "ground_state": {"method": "r²SCAN", "program": "dft", "energy_above_hull_meV_per_atom": 65, "band_gap_eV": 0.49, "band_gap_with_spin_orbit_eV": 0.44, "magnetic_order": "none"}, "run_times": {"this_property": ["HSE06 single point with band energies, 2 runs (24 atoms): 19 s (18 k-points, bands at 1 k-point) and 54 s (40 k-points, bands at 5 k-points) on 16 vCPUs (AMD EPYC).", "HSE06+SOC single point with band energies (24 atoms, 18 k-points, bands at 1 k-point): 2.5 min on 32 vCPUs (AMD EPYC).", "Together these used 99 vCPU-minutes."]}}